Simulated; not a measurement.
{"series": "Responses to fields and strains: AlN with 2 X on cation sites and 2 Y on cation sites, in a cell of 48 formula units, stress-free", "what_changes": "the element X", "about": "These values are gathered from the members' own records, and the series may have further members that aren't given here. A pair of members is compared in the methods that have both. The methods disagree on it if two put it in opposite orders, each by more than any stated margin, and it's otherwise too close to tell if one is within that margin. Signs are counted likewise. A percentage is null where the mean size is within the margin. Agreement between methods doesn't show that they're right.", "quantities": [{"quantity": "the wurtzite phase's static permittivity along c", "methods_and_checks": ["DFT, for one domain at 0 K, from structures that the learned potential PET-MAD proposed. Each functional has its own relaxations. Against measurements, the static permittivity of stress-free cells in r²SCAN+rVV10 had errors of −35 to +15% (9 values) in AlN and its alloys."], "members": [{"member": "B", "r²SCAN+rVV10": 9.74, "r²SCAN": 9.78, "PBEsol": 10.39, "LDA": 10.11, "HSE06": 9.7}, {"member": "In", "r²SCAN+rVV10": 9.81, "r²SCAN": 9.84, "PBEsol": 10.49, "LDA": 10.21, "HSE06": 9.78}, {"member": "Ga", "r²SCAN+rVV10": 9.66, "r²SCAN": 9.69, "PBEsol": 10.33, "LDA": 10.06, "HSE06": 9.65}], "agreement": {"margin": 0.05, "all methods": {"on_each_member's_sign": {"agree": 3, "disagree": 0}, "on_each_pair's_order": {"agree": 2, "disagree": 0, "too_close_to_tell": 1}}, "r²SCAN against r²SCAN+rVV10": {"on_each_member's_sign": {"agree": 3, "disagree": 0}, "on_each_pair's_order": {"agree": 3, "disagree": 0}, "mean_difference": 0.0333, "mean_absolute_difference_as_percent_of_the_mean_size": 0.3, "mean_absolute_difference_in_changes_between_members_as_percent_of_their_mean_size": 6.7}, "PBEsol against r²SCAN+rVV10": {"on_each_member's_sign": {"agree": 3, "disagree": 0}, "on_each_pair's_order": {"agree": 3, "disagree": 0}, "mean_difference": 0.667, "mean_absolute_difference_as_percent_of_the_mean_size": 6.8, "mean_absolute_difference_in_changes_between_members_as_percent_of_their_mean_size": 20.0}, "LDA against r²SCAN+rVV10": {"on_each_member's_sign": {"agree": 3, "disagree": 0}, "on_each_pair's_order": {"agree": 2, "disagree": 0, "too_close_to_tell": 1}, "mean_difference": 0.39, "mean_absolute_difference_as_percent_of_the_mean_size": 4.0, "mean_absolute_difference_in_changes_between_members_as_percent_of_their_mean_size": 20.0}, "HSE06 against r²SCAN+rVV10": {"on_each_member's_sign": {"agree": 3, "disagree": 0}, "on_each_pair's_order": {"agree": 2, "disagree": 0, "too_close_to_tell": 1}, "mean_difference": -0.0267, "mean_absolute_difference_as_percent_of_the_mean_size": 0.3, "mean_absolute_difference_in_changes_between_members_as_percent_of_their_mean_size": 20.0}}}, {"quantity": "the wurtzite phase's e33, in C/m²", "methods_and_checks": ["DFT, for one domain at 0 K, from structures that the learned potential PET-MAD proposed. Each functional has its own relaxations. Against measurements, the constants e of stress-free cells in r²SCAN+rVV10 had errors of −13 to +24% (14 values) in AlN and its alloys."], "members": [{"member": "B", "r²SCAN+rVV10": 1.54, "r²SCAN": 1.5, "PBEsol": 1.62, "LDA": 1.69, "HSE06": 1.57}, {"member": "In", "r²SCAN+rVV10": 1.56, "r²SCAN": 1.51, "PBEsol": 1.63, "LDA": 1.7, "HSE06": 1.58}, {"member": "Ga", "r²SCAN+rVV10": 1.55, "r²SCAN": 1.5, "PBEsol": 1.62, "LDA": 1.69, "HSE06": 1.57}], "agreement": {"margin": 0.015, "all methods": {"on_each_member's_sign": {"agree": 3, "disagree": 0}, "on_each_pair's_order": {"agree": 0, "disagree": 0, "too_close_to_tell": 3}}, "r²SCAN against r²SCAN+rVV10": {"on_each_member's_sign": {"agree": 3, "disagree": 0}, "on_each_pair's_order": {"agree": 0, "disagree": 0, "too_close_to_tell": 3}, "mean_difference": -0.0467, "mean_absolute_difference_as_percent_of_the_mean_size": 3.0, "mean_absolute_difference_in_changes_between_members_as_percent_of_their_mean_size": null}, "PBEsol against r²SCAN+rVV10": {"on_each_member's_sign": {"agree": 3, "disagree": 0}, "on_each_pair's_order": {"agree": 0, "disagree": 0, "too_close_to_tell": 3}, "mean_difference": 0.0733, "mean_absolute_difference_as_percent_of_the_mean_size": 4.7, "mean_absolute_difference_in_changes_between_members_as_percent_of_their_mean_size": null}, "LDA against r²SCAN+rVV10": {"on_each_member's_sign": {"agree": 3, "disagree": 0}, "on_each_pair's_order": {"agree": 0, "disagree": 0, "too_close_to_tell": 3}, "mean_difference": 0.143, "mean_absolute_difference_as_percent_of_the_mean_size": 9.2, "mean_absolute_difference_in_changes_between_members_as_percent_of_their_mean_size": null}, "HSE06 against r²SCAN+rVV10": {"on_each_member's_sign": {"agree": 3, "disagree": 0}, "on_each_pair's_order": {"agree": 0, "disagree": 0, "too_close_to_tell": 3}, "mean_difference": 0.0233, "mean_absolute_difference_as_percent_of_the_mean_size": 1.5, "mean_absolute_difference_in_changes_between_members_as_percent_of_their_mean_size": null}}}, {"quantity": "the wurtzite phase's d33 with its plane clamped, in pm/V", "methods_and_checks": ["DFT, for one domain at 0 K, from structures that the learned potential PET-MAD proposed. Each functional has its own relaxations. Against measurements, the constants d of stress-free cells in r²SCAN+rVV10 had errors of −22 to +28% (9 values) in AlN and its alloys."], "members": [{"member": "B", "r²SCAN+rVV10": 4.21, "r²SCAN": 4.1, "PBEsol": 4.8, "LDA": 4.77, "HSE06": 4.32}, {"member": "In", "r²SCAN+rVV10": 4.46, "r²SCAN": 4.33, "PBEsol": 5.05, "LDA": 5.01, "HSE06": 4.55}, {"member": "Ga", "r²SCAN+rVV10": 4.32, "r²SCAN": 4.19, "PBEsol": 4.92, "LDA": 4.89, "HSE06": 4.44}], "agreement": {"margin": 0.05, "all methods": {"on_each_member's_sign": {"agree": 3, "disagree": 0}, "on_each_pair's_order": {"agree": 3, "disagree": 0}}, "r²SCAN against r²SCAN+rVV10": {"on_each_member's_sign": {"agree": 3, "disagree": 0}, "on_each_pair's_order": {"agree": 3, "disagree": 0}, "mean_difference": -0.123, "mean_absolute_difference_as_percent_of_the_mean_size": 2.8, "mean_absolute_difference_in_changes_between_members_as_percent_of_their_mean_size": 8.0}, "PBEsol against r²SCAN+rVV10": {"on_each_member's_sign": {"agree": 3, "disagree": 0}, "on_each_pair's_order": {"agree": 3, "disagree": 0}, "mean_difference": 0.593, "mean_absolute_difference_as_percent_of_the_mean_size": 13.7, "mean_absolute_difference_in_changes_between_members_as_percent_of_their_mean_size": 4.0}, "LDA against r²SCAN+rVV10": {"on_each_member's_sign": {"agree": 3, "disagree": 0}, "on_each_pair's_order": {"agree": 3, "disagree": 0}, "mean_difference": 0.56, "mean_absolute_difference_as_percent_of_the_mean_size": 12.9, "mean_absolute_difference_in_changes_between_members_as_percent_of_their_mean_size": 8.0}, "HSE06 against r²SCAN+rVV10": {"on_each_member's_sign": {"agree": 3, "disagree": 0}, "on_each_pair's_order": {"agree": 3, "disagree": 0}, "mean_difference": 0.107, "mean_absolute_difference_as_percent_of_the_mean_size": 2.5, "mean_absolute_difference_in_changes_between_members_as_percent_of_their_mean_size": 12.0}}}, {"quantity": "the wurtzite phase's thickness coupling kt², in %", "methods_and_checks": ["DFT, for one domain at 0 K, from structures that the learned potential PET-MAD proposed. Each functional has its own relaxations. Against measurements, the coupling of stress-free cells in r²SCAN+rVV10 had errors of −4 to +94% (7 values) in AlN and its alloys."], "members": [{"member": "B", "r²SCAN+rVV10": 7.0, "r²SCAN": 6.6, "PBEsol": 7.8, "LDA": 8.2, "HSE06": 7.3}, {"member": "In", "r²SCAN+rVV10": 7.4, "r²SCAN": 7.0, "PBEsol": 8.2, "LDA": 8.6, "HSE06": 7.7}, {"member": "Ga", "r²SCAN+rVV10": 7.2, "r²SCAN": 6.8, "PBEsol": 8.0, "LDA": 8.5, "HSE06": 7.6}], "agreement": {"margin": 0.15, "all methods": {"on_each_member's_sign": {"agree": 3, "disagree": 0}, "on_each_pair's_order": {"agree": 2, "disagree": 0, "too_close_to_tell": 1}}, "r²SCAN against r²SCAN+rVV10": {"on_each_member's_sign": {"agree": 3, "disagree": 0}, "on_each_pair's_order": {"agree": 3, "disagree": 0}, "mean_difference": -0.4, "mean_absolute_difference_as_percent_of_the_mean_size": 5.6, "mean_absolute_difference_in_changes_between_members_as_percent_of_their_mean_size": 0.0}, "PBEsol against r²SCAN+rVV10": {"on_each_member's_sign": {"agree": 3, "disagree": 0}, "on_each_pair's_order": {"agree": 3, "disagree": 0}, "mean_difference": 0.8, "mean_absolute_difference_as_percent_of_the_mean_size": 11.1, "mean_absolute_difference_in_changes_between_members_as_percent_of_their_mean_size": 0.0}, "LDA against r²SCAN+rVV10": {"on_each_member's_sign": {"agree": 3, "disagree": 0}, "on_each_pair's_order": {"agree": 2, "disagree": 0, "too_close_to_tell": 1}, "mean_difference": 1.23, "mean_absolute_difference_as_percent_of_the_mean_size": 17.1, "mean_absolute_difference_in_changes_between_members_as_percent_of_their_mean_size": 25.0}, "HSE06 against r²SCAN+rVV10": {"on_each_member's_sign": {"agree": 3, "disagree": 0}, "on_each_pair's_order": {"agree": 2, "disagree": 0, "too_close_to_tell": 1}, "mean_difference": 0.333, "mean_absolute_difference_as_percent_of_the_mean_size": 4.6, "mean_absolute_difference_in_changes_between_members_as_percent_of_their_mean_size": 25.0}}}, {"quantity": "the wurtzite phase's C33, in GPa", "methods_and_checks": ["DFT, for one domain at 0 K, from structures that the learned potential PET-MAD proposed. Each functional has its own relaxations. Against measurements, the stiffness of stress-free cells in r²SCAN+rVV10 had errors of −16 to +14% (19 values) in AlN and its alloys."], "members": [{"member": "B", "r²SCAN+rVV10": 366.0, "r²SCAN": 365.0, "PBEsol": 338.0, "LDA": 353.0, "HSE06": 363.0}, {"member": "In", "r²SCAN+rVV10": 350.0, "r²SCAN": 350.0, "PBEsol": 323.0, "LDA": 338.0, "HSE06": 347.0}, {"member": "Ga", "r²SCAN+rVV10": 358.0, "r²SCAN": 358.0, "PBEsol": 329.0, "LDA": 345.0, "HSE06": 354.0}], "agreement": {"margin": 1.5, "all methods": {"on_each_member's_sign": {"agree": 3, "disagree": 0}, "on_each_pair's_order": {"agree": 3, "disagree": 0}}, "r²SCAN against r²SCAN+rVV10": {"on_each_member's_sign": {"agree": 3, "disagree": 0}, "on_each_pair's_order": {"agree": 3, "disagree": 0}, "mean_difference": -0.333, "mean_absolute_difference_as_percent_of_the_mean_size": 0.1, "mean_absolute_difference_in_changes_between_members_as_percent_of_their_mean_size": 6.2}, "PBEsol against r²SCAN+rVV10": {"on_each_member's_sign": {"agree": 3, "disagree": 0}, "on_each_pair's_order": {"agree": 3, "disagree": 0}, "mean_difference": -28.0, "mean_absolute_difference_as_percent_of_the_mean_size": 7.8, "mean_absolute_difference_in_changes_between_members_as_percent_of_their_mean_size": 12.5}, "LDA against r²SCAN+rVV10": {"on_each_member's_sign": {"agree": 3, "disagree": 0}, "on_each_pair's_order": {"agree": 3, "disagree": 0}, "mean_difference": -12.7, "mean_absolute_difference_as_percent_of_the_mean_size": 3.5, "mean_absolute_difference_in_changes_between_members_as_percent_of_their_mean_size": 6.2}, "HSE06 against r²SCAN+rVV10": {"on_each_member's_sign": {"agree": 3, "disagree": 0}, "on_each_pair's_order": {"agree": 3, "disagree": 0}, "mean_difference": -3.33, "mean_absolute_difference_as_percent_of_the_mean_size": 0.9, "mean_absolute_difference_in_changes_between_members_as_percent_of_their_mean_size": 6.2}}}]}